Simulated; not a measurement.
{"formula": "KMgFe(PO4)2", "space_group": "P2_1/c", "property": "magnetic ground state among collinear orders", "method": {"name": "r²SCAN+U (U = 2.5 eV on Fe)", "program": "dft", "known_error": "On oxides and halides with a U in our tests, it told rightly whether a magnet has a net moment or is an antiferromagnet in 158 of 184, missed measured ordered moments by 0.3 μB on average, and gave an order to 10 of 11 that really have none. Its competing phases and elements may have used any of our builds. Put on one zero, their energies agreed within 0.13 meV per atom in nine of ten, but about one magnetic run in fifty ended in another state."}, "notes": ["The moments are spins alone, and a site's is that within a sphere whose radius is about 0.4 of its atom's shortest bond.", "A label such as O1 counts that element's sites, in the structure's order.", "In our tests on oxides, the gap in r²SCAN with a U missed measured ones by 0.5 eV on average, and was about as often too wide as too narrow."], "caution": "Some of these results are doubtful; see the notes after them.", "values": {"magnetic_order": "antiferromagnetic", "kind_of_order_is_decided_in_this_method": true, "net_moment_μB_per_formula_unit": 0.0, "site_moments_μB": {"Fe": [3.94, -3.94], "O1": [0.09, -0.09], "O3": [0.09, -0.09], "O4": [0.06, -0.06], "O5": [0.09, -0.09], "O6": [0.09, -0.09]}, "list_of_orders": [{"order": "spins opposed in none of the Fe–Fe pairs at 4.83 Å, all at 5.17 Å and all at 5.81 Å", "energy_meV_per_magnetic_atom": -7.7}, {"order": "the ground state's order (spins opposed in all of the Fe–Fe pairs at 4.83 Å, 1/3 at 5.17 Å and all at 5.81 Å)", "energy_meV_per_magnetic_atom": -7.6}, {"order": "spins opposed in none of the Fe–Fe pairs at 4.83 Å, all at 5.17 Å and half at 5.81 Å", "energy_meV_per_magnetic_atom": -5.3}, {"order": "spins opposed in all of the Fe–Fe pairs at 4.83 Å, 1/3 at 5.17 Å and half at 5.81 Å", "energy_meV_per_magnetic_atom": -5.2}, {"order": "parallel spins", "energy_meV_per_magnetic_atom": 0}]}, "structure": {"cell": {"a": 5.177, "b": 14.526, "c": 9.21, "beta": 104.98}, "sites": [["K", "4e", 0.1717, 0.1784, 0.321], ["Mg", "4e", 0.2414, 0.0487, 0.9667], ["Fe", "4e", 0.2277, 0.6283, 0.8837], ["P", "4e", 0.2566, 0.6728, 0.5371], ["P", "4e", 0.3086, 0.007, 0.6808], ["O", "4e", 0.0597, 0.0491, 0.7243], ["O", "4e", 0.0879, 0.5869, 0.4716], ["O", "4e", 0.1143, 0.7438, 0.9452], ["O", "4e", 0.2272, 0.581, 0.0898], ["O", "4e", 0.2376, 0.6896, 0.6987], ["O", "4e", 0.4166, 0.0781, 0.5875], ["O", "4e", 0.454, 0.166, 0.9701], ["O", "4e", 0.499, 0.0118, 0.1661]], "relaxed_in": "r²SCAN+U (U = 2.5 eV on Fe)", "starting_structure": "a calculated one from the Materials Project"}, "ground_state": {"method": "r²SCAN+U", "program": "dft", "energy_above_hull_meV_per_atom": 0}, "notes_on_the_results": {"notes": ["By their coarse meshes of k-points, the list's energies can be several meV off.", "Spins are opposed in all of the Fe–Fe pairs at 4.83 Å and in 1/3 at 5.17 Å. The spins form alternating (010) layers, 3.5 to 3.7 Å apart.", "This is the lowest state found from 14 collinear starts. The list's distances and energies, per Fe, are from rougher runs with fewer k-points, on the structure relaxed from parallel spins. With the full k-points, and relaxed only where that promised a gain, this state lies 7.6 meV per Fe below parallel spins. Relaxing this order promised next to no gain, so its structure is the one to which the parallel start relaxed. The order that is lowest in the list has no final run to set against this one, so the pattern of the opposed spins is in doubt. The list leaves out further states, from −5.1 up."]}}